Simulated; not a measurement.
{"formula": "Mg2Rh3Al", "space_group": "Cmmm", "property": "optical response and colour of a metal", "method": {"name": "r²SCAN", "program": "dft", "known_error": "In our tests on 21 metals, its reflectance near 633 nm missed the measured one by 4 percentage points in the median, but by 19 to 28 in copper, TiN and AuAl₂, and in an earlier test by 38 in VN."}, "notes": ["The spectrum is that of independent particles, without local fields or spin–orbit coupling. The free electrons' damping isn't calculated, but taken as 0.1 eV. The transitions between bands are smeared by 0.1 eV, and their lifetimes, which would smooth peaks and dips, are left out.", "A reflectance is a flat surface's at normal incidence, and the colour is that of its mirror reflection in daylight. They and ε are means over polarisations. The film is free-standing and has that mean ε, and the sunlight is AM1.5G. The sphere is far smaller than the wavelength, and a value for a range is a mean over photon energy.", "The lowest plasmon is taken as the first energy at which ε₁ rises through zero with an ε₂ under 2, or under 5 if that zero is sharp. The strongest peak of energy loss can lie far higher. Over 8 eV ε₁ often grazes zero, so the plasmon can be many eV wide, and another zero could have counted. Its energy hasn't been tested against measurement."], "structure": {"cell": {"a": 4.321, "b": 12.931, "c": 3.037}, "sites": [["Mg", "4i", 0, 0.3314, 0], ["Rh", "2c", 0.5, 0, 0.5], ["Rh", "4j", 0, 0.1589, 0.5], ["Al", "2a", 0, 0, 0]], "relaxed_in": "r²SCAN", "starting_structure": "a calculated one from the Alexandria database"}, "values": {"unscreened_plasma_energy_of_free_electrons_eV": 6.32, "least_unscreened_plasma_energy_over_polarisations_eV": 6.13, "polarisation_of_plasmon_and_onset": "none, as they are those of the mean ε", "lowest_plasmon_eV": 17.89, "interband_onset_eV": null, "reflectance_percent": {"450 nm": 50, "550 nm": 54, "633 nm": 54, "650 nm": 54}, "permittivity_at_633_nm": {"ε1": -3.7, "ε2": 14}, "interband_ε2": {"0.5 eV": 35, "0.75 eV": 27, "1 eV": 17, "1.25 eV": 12, "1.5 eV": 11, "2 eV": 13, "3 eV": 9.8, "5 eV": 5.4}, "plasmonic_quality_−ε1/ε2_at_633_nm": 0.26, "colour_CIELAB": {"L*": 78, "a*": -1, "b*": 3, "C*": 3}, "sunlight_absorbed_by_an_opaque_piece_percent": 35, "daylight_through_a_10_nm_film_percent": 32, "width_of_hyperbolic_range_eV": 0.0, "absorption_of_a_small_sphere_in_water_um2_per_um3": {"400 to 700 nm": 22, "700 to 1350 nm": 7.0}, "mean_interband_ε2_from_800_to_2500_nm": 19}, "ground_state": {"method": "r²SCAN", "program": "dft", "energy_above_hull_meV_per_atom": 2, "magnetic_order": "none"}, "notes_on_the_results": {"notes": ["The free electrons' plasma energy is 6.32 eV (6.1 along a, 6.2 along b and 6.6 along c). The mean ε₁ first rises through zero at 4.44 eV, but with an ε₂ of 4.8 that is too damped to count as a plasmon. With such a loss a zero counts only if its width is under a fifth of its energy, and this one's width is 3.55 eV. The lowest zero that is sharp, or has little loss, is the plasmon at 17.89 eV.", "Up to 8 eV, the mean ε₂ of the transitions between bands has local peaks of 13 at 2.0 eV and 6.3 at 5.4 eV. It is already over 1 at 0.3 eV, the lowest energy that is looked at, so no onset is given. A clear window, in which it stays under 1 just above the plasmon, is looked for only where the plasmon lies under 5 eV.", "At 633 nm, depending on the polarisation, it reflects 56% along a, 56% along b and 49% along c, a contrast of 8 points by the unrounded values.", "Between 0.5 and 5 eV, a small sphere of it in water absorbs with its most prominent peak at 3.97 eV, where its cross-section for each volume is 68 μm² per μm³ and ε is −1.5 + 5.1i for the polarisation that absorbs most. The sphere's plasmon needs ε₁ near −3.5 and a small ε₂.", "From 5.51 eV to 6.63 eV, ε₁ is negative for one polarisation and positive for another. But to count as hyperbolic it has to be larger in size than ε₂ in both, and no such range is 0.05 eV wide. Within that stretch it comes nearest at 5.68 eV, where ε is −0.29 + 5.5i along a, −0.60 + 5.7i along b and 1.2 + 5.8i along c."]}, "run_times": {"this_property": ["r²SCAN single point with independent-particle optics (6 atoms, 672 k-points, 336-point k-mesh for the optics, 80 bands, k·p interpolation between the k-points): 68 s on 4 vCPUs (AMD EPYC)."]}}